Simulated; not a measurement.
{"formula": "C9H16N2O6", "space_group": "Cc", "property": "relaxed structure and formation energy", "method": {"name": "r²SCAN+rVV10", "program": "dft", "known_error": "On molecular and organic crystals with hydrogen in our tests, none with a Hubbard U, it put 14 formation energies 0.1 eV per atom below their measured enthalpies, and made volumes 5% too small, on average. Its competing phases and elements may have used any of our builds. Put on one zero, their energies agreed within 0.13 meV per atom in nine of ten, but about one magnetic run in fifty ended in another state."}, "notes": ["The hull is built from a list of measured and predicted phases of these elements, in the same method. Most of those were relaxed by a learned potential and then loosely by DFT, which in a few left the potential's cell as it was.", "The formation energy leaves out zero-point energy, which matters with so much hydrogen, and in our tests those of compounds rich in N–H bonds lay 0.06 to 0.19 eV per atom below their measured enthalpies.", "An organic compound can lie far above the hull and still keep, since its bonds change only over high barriers.", "The groups are judged by their atoms' distances, and leave out bonds to metals.", "A label such as C1 counts that element's sites, in the structure's order.", "The formation energy is relative to graphite, H₂ molecules, O₂ molecules and N₂ molecules.", "Our list of phases has no other structure of this formula, so none was compared.", "The gap in r²SCAN+rVV10 is typically 20 to 30% too narrow, by our tests."], "caution": "Some of these results are doubtful; see the notes after them.", "values": {"formation_energy_eV_per_atom": -0.514, "energy_above_hull_meV_per_atom": 141, "cohesive_energy_eV_per_atom": 4.56, "band_gap_eV": 5.22, "gap_is_direct": false, "least_direct_gap_eV": 5.25, "density_g_per_cm3": 1.53, "volume_Å3_per_atom": 8.14, "magnetic_order": "none", "covalent_groups_of_non_metals_per_formula_unit": {"C9H11O6": 1, "N2H5": 1}, "dimensions_of_bonding": 1, "is_polar": true, "nearest_neighbours_Å": {"H–N": 1.02, "H–O": 1.04, "C–H": 1.09, "C–O": 1.23}, "neighbours": {"C1, C3 and C9": "2 O at 1.23 to 1.31 Å (122 to 123° apart) and 1 C at 1.51 to 1.52 Å", "C2, C6 and C7": "2 H at 1.09 to 1.10 Å (107 to 108° apart) and 2 C at 1.52 to 1.54 Å (C–C–C 110 to 113°)", "C4, C5 and C8": "1 H at 1.09 to 1.10 Å and 3 C at 1.51 to 1.54 Å", "H1, H2, H4, H8, H9, H10, H11, H14 and H15": "1 C at 1.09 to 1.10 Å", "H3 and H13": "1 N at 1.02 to 1.04 Å, facing 1 O at 1.79 to 1.97 Å (N–H···O 162 to 171°)", "H5": "2 O at 1.06 and 1.40 Å (177° apart)", "H6": "1 N at 1.04 Å, facing 1 O at 1.75 Å (N–H···O 168°)", "H7": "1 O at 1.04 Å, facing 1 O at 1.51 Å (O–H···O 171°)", "H12 and H16": "1 N at 1.02 to 1.03 Å, facing 1 O at 2.10 to 2.22 Å (N–H···O 136 to 143°)", "O1": "1 C at 1.26 Å and 1 H at 1.40 Å", "O2 and O3": "1 H at 1.04 to 1.06 Å and 1 C at 1.31 Å", "O4, O5 and O6": "1 C at 1.23 to 1.26 Å", "N1": "3 H (1 at 1.03 and 2 at 1.04 Å) and 1 N at 1.45 Å", "N2": "2 H at 1.02 Å (108° apart) and 1 N at 1.45 Å"}, "lowest_mixture_of_other_formulas": [{"formula": "H2O", "space_group": "R-3", "share_of_atoms": 0.273, "formation_energy_eV_per_atom": -1.067, "structure_is_from": "the Materials Project"}, {"formula": "(NH4)2CO3·H2O", "space_group": "Pnma", "share_of_atoms": 0.258, "formation_energy_eV_per_atom": -0.855, "structure_is_from": "OQMD"}, {"formula": "C", "share_of_atoms": 0.258}, {"formula": "NH3·H2O", "space_group": "Pbca", "share_of_atoms": 0.212, "formation_energy_eV_per_atom": -0.675}], "energy_above_that_mixture_meV_per_atom": 141}, "structure": {"cell": {"a": 5.044, "b": 17.925, "c": 11.905, "beta": 93.26}, "sites": [["C", "4a", 0, 0.0713, 0], ["C", "4a", 0.0157, 0.2981, 0.253], ["C", "4a", 0.0085, 0.4028, 0.1197], ["C", "4a", 0.1434, 0.2609, 0.3593], ["C", "4a", 0.1776, 0.365, 0.2132], ["C", "4a", 0.2144, 0.3179, 0.4508], ["C", "4a", 0.2559, 0.4188, 0.309], ["C", "4a", 0.3971, 0.3772, 0.4074], ["C", "4a", 0.4532, 0.2974, 0.8984], ["H", "4a", 0.0752, 0.1498, 0.8775], ["H", "4a", 0.0336, 0.3449, 0.4769], ["H", "4a", 0.1342, 0.3739, 0.6611], ["H", "4a", 0.0762, 0.4439, 0.3399], ["H", "4a", 0.1619, 0.3161, 0.996], ["H", "4a", 0.2423, 0.0997, 0.3186], ["H", "4a", 0.2436, -0.008, 0.0366], ["H", "4a", 0.3229, 0.2322, 0.3352], ["H", "4a", 0.3062, 0.2899, 0.5245], ["H", "4a", 0.3573, 0.3435, 0.1767], ["H", "4a", 0.3163, 0.1825, 0.7702], ["H", "4a", 0.3121, 0.1418, 0.1446], ["H", "4a", 0.4052, 0.0336, 0.2453], ["H", "4a", 0.3804, 0.4633, 0.278], ["H", "4a", 0.4917, 0.2432, 0.6856], ["H", "4a", 0.5709, 0.0883, 0.3432], ["O", "4a", -0.0123, 0.3729, 0.0235], ["O", "4a", 0.1659, 0.0204, 0.9666], ["O", "4a", 0.2894, 0.2727, 0.9711], ["O", "4a", 0.3821, 0.0389, 0.6422], ["O", "4a", 0.4463, 0.3617, 0.8618], ["O", "4a", 0.4445, 0.4217, 0.5986], ["N", "4a", 0.419, 0.0861, 0.2821], ["N", "4a", 0.4709, 0.1436, 0.2011]], "relaxed_in": "r²SCAN+rVV10", "before_relaxation": {"source": "a measured one from the Crystallography Open Database", "space_group": "Cc", "cell": {"a": 5.433, "b": 17.829, "c": 11.82, "beta": 94.36}, "sites": [["C", "4a", 0, 0.0748, 0], ["C", "4a", 0.0035, 0.3039, 0.2554], ["C", "4a", 0.0193, 0.4061, 0.1153], ["C", "4a", 0.1275, 0.2624, 0.3586], ["C", "4a", 0.1679, 0.3662, 0.2124], ["C", "4a", 0.2117, 0.3179, 0.4519], ["C", "4a", 0.2585, 0.4192, 0.3087], ["C", "4a", 0.3883, 0.3752, 0.4072], ["C", "4a", 0.451, 0.2963, 0.8967], ["H", "4a", 0.0238, 0.1528, 0.8767], ["H", "4a", 0.0693, 0.3435, 0.4784], ["H", "4a", 0.1102, 0.3836, 0.6972], ["H", "4a", 0.1193, 0.4463, 0.3353], ["H", "4a", 0.1962, 0.323, 0.9922], ["H", "4a", 0.2262, 0.096, 0.2992], ["H", "4a", 0.2362, 0.002, 0.0262], ["H", "4a", 0.274, 0.2367, 0.3344], ["H", "4a", 0.2935, 0.2911, 0.5155], ["H", "4a", 0.3122, 0.3428, 0.182], ["H", "4a", 0.3494, 0.1743, 0.776], ["H", "4a", 0.3592, 0.1393, 0.1512], ["H", "4a", 0.3712, 0.0302, 0.2552], ["H", "4a", 0.372, 0.4555, 0.2806], ["H", "4a", 0.4651, 0.2318, 0.6947], ["H", "4a", 0.4692, 0.08, 0.3442], ["O", "4a", 0.0186, 0.3785, 0.017], ["O", "4a", 0.1661, 0.0278, 0.9652], ["O", "4a", 0.3001, 0.2727, 0.9704], ["O", "4a", 0.3937, 0.0379, 0.6374], ["O", "4a", 0.4425, 0.3602, 0.8584], ["O", "4a", 0.4508, 0.4215, 0.5989], ["N", "4a", 0.3778, 0.0826, 0.2858], ["N", "4a", 0.4705, 0.1386, 0.2112]]}}, "measured": ["The calculation began from the structure of COD 4505087 (Bhogala et al., Crystal Growth & Design, 2005, doi:10.1021/cg0500270)."], "notes_on_the_results": {"notes": ["DFT reaches this structure both by itself and after a learned potential has taken the relaxation's first steps. No distortion of lower symmetry was looked for, except any that an order of spins or orbitals brings, so the crystal may be unstable against one.", "Its volume ends 6% smaller and its cell's a ends 7% shorter than in the measured structure from which it began. The calculation leaves out thermal and zero-point expansion.", "The strongest bonds, judged by their lengths, form chains and separate N₂H₅ groups, and the shortest contact between those is H–O at 1.51 Å. That joins two of one kind of part, and not parts of different kinds. Between atoms other than H it is O–O at 2.54 Å.", "No moments survive from a start with parallel spins.", "The band gap is indirect, from a point near k = (0.52, 0, 0.17) to the zone-boundary point k = (0, 1, 0). The least direct gap lies at Γ. Here k is in the reciprocal axes of the conventional cell."]}, "run_times": {"relaxation_and_ground_state": ["The learned potential PET-MAD, first guess at the structure, which DFT may not use (66 atoms): 43 s on 4 vCPUs (AMD EPYC).", "r²SCAN+rVV10 single point, 2 runs (66 atoms, 20 k-points, spin-polarised): 15 to 23 s each on 16 vCPUs (AMD EPYC).", "r²SCAN+rVV10 relaxation, 5 runs (66 atoms): from 11 s (20 k-points, 2 steps) to 37 s (20 k-points, 14 steps) on 16 vCPUs (AMD EPYC), summing to 2.1 min.", "r²SCAN+rVV10 single point with band energies, 2 runs (66 atoms, 20 k-points): 22 s (bands at 29 k-points) and 52 s (bands at 60 k-points) on 16 vCPUs (AMD EPYC).", "Together these used 66 vCPU-minutes."]}}